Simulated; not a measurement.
{"formula": "Na2Ca3Cl8", "space_group": "C2/m", "property": "band gap under pressure", "method": {"name": "r²SCAN+rVV10, from cells of slightly less and more volume with the shape and atoms relaxed, at 0 K", "program": "dft", "known_error": "In our tests of r²SCAN on nine mostly stiff crystals without moments, the gap's dE/d ln V was on average 1.0 eV from the measured one and its dE/dP 7 meV per GPa, though a soft crystal's error per GPa can be many times that."}, "notes": ["The remaining notes are on the crystal's structure and ground state.", "The gap of a halide in r²SCAN+rVV10 is typically 25 to 35% too narrow, by our tests."], "structure": {"cell": {"a": 12.902, "b": 8.004, "c": 6.944, "beta": 96.79}, "sites": [["Na", "4i", 0.2881, 0, 0.9456], ["Ca", "2a", 0, 0, 0], ["Ca", "4h", 0, 0.2542, 0.5], ["Cl", "4i", 0.1135, 0, 0.3532], ["Cl", "4i", 0.3844, 0, 0.6274], ["Cl", "8j", 0.1233, 0.2306, 0.8511]], "relaxed_in": "r²SCAN+rVV10", "starting_structure": "a calculated one from the Alexandria database"}, "values": {"gap_slope_with_pressure_meV_per_GPa": 189, "gap_slope_with_log_volume_eV": -2.32, "least_direct_gap_slope_with_log_volume_eV": -1.96, "hydrostatic_bulk_modulus_GPa": 12.3}, "ground_state": {"method": "r²SCAN+rVV10", "program": "dft", "energy_above_hull_meV_per_atom": 34, "band_gap_eV": 6.13, "magnetic_order": "none"}, "notes_on_the_results": {"notes": ["With 2% less and more volume (steps of 0.02 in ln V), and the shape and atoms relaxed, the pressure changes by +0.22 and −0.28 GPa, which is a bulk modulus of 12.3 GPa. Each 1% of volume changes a by 0.93%, b by 0.02% and c by 0.24%, and the angles too.", "The r²SCAN+rVV10 gap changes by +40 meV when squeezed and by −52 meV when stretched, so dE/d ln V is −2.32 eV and dE/dP is 188.7 meV per GPa.", "The least direct gap changes by +34 meV when squeezed and by −44 meV when stretched, so its dE/d ln V is −1.96 eV and its dE/dP is 159.5 meV per GPa."]}, "run_times": {"this_property": ["r²SCAN+rVV10 relaxation in a fixed cell, 9 runs (13 atoms, 135 k-points): from 12 s (1 step) to 29 s (4 steps) on 16 vCPUs (Intel Xeon), summing to 3.0 min.", "r²SCAN+rVV10 single point with band energies, 3 runs (13 atoms, 30 k-points, bands at 48 k-points): 8 to 11 s each on 16 vCPUs (Intel Xeon), summing to 29 s.", "Together these used 57 vCPU-minutes."]}}